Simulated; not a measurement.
{"formula": "MgAg14Al", "space_group": "Amm2", "property": "relaxed structure and formation energy", "method": {"name": "r²SCAN", "program": "dft", "known_error": "On alloys and other crystals with few anions or none in our tests, it missed measured formation enthalpies by 0.05 eV per atom and volumes by 1.5% on average. Its competing phases and elements may have used any of our builds. Put on one zero, their energies agreed within 0.13 meV per atom in nine of ten, but about one magnetic run in fifty ended in another state."}, "notes": ["The hull is built from a list of measured and predicted phases of these elements, in the same method. Most of those were relaxed by a learned potential and then loosely by DFT, which in a few left the potential's cell as it was.", "In our tests the cohesive energies of 22 transition metals missed by 0.4 eV per atom on average, and a compound carries its elements' errors in proportion.", "The states at the Fermi level are averaged over about 0.1 eV.", "A label such as Ag1 counts that element's sites, in the structure's order.", "The formation energy is relative to hcp Mg, fcc Ag and fcc Al.", "Our list of phases has no other structure of this formula, so none was compared."], "structure": {"cell": {"a": 9.445, "b": 5.897, "c": 9.892}, "sites": [["Mg", "2a", 0, 0, 0], ["Ag", "2b", 0.5, 0, 0.1548], ["Ag", "2b", 0.5, 0, 0.6543], ["Ag", "4c", 0.247, 0, 0.3267], ["Ag", "4c", 0.2526, 0, 0.8264], ["Ag", "4d", 0, 0.2485, 0.7501], ["Ag", "4e", 0.5, 0.2483, 0.4056], ["Ag", "8f", 0.2458, 0.2485, 0.5751], ["Al", "2a", 0, 0, 0.5014]], "relaxed_in": "r²SCAN", "before_relaxation": {"source": "a calculated one from the Alexandria database", "space_group": "Amm2", "cell": {"a": 9.453, "b": 6.223, "c": 9.692}, "sites": [["Mg", "2a", 0, 0, 0], ["Ag", "2b", 0.5, 0, 0.1239], ["Ag", "2b", 0.5, 0, 0.6281], ["Ag", "4c", 0.2466, 0, 0.3054], ["Ag", "4c", 0.2527, 0, 0.811], ["Ag", "4d", 0, 0.2446, 0.7476], ["Ag", "4e", 0.5, 0.2447, 0.377], ["Ag", "8f", 0.2438, 0.2443, 0.5565], ["Al", "2a", 0, 0, 0.4958]]}}, "values": {"formation_energy_eV_per_atom": -0.028, "energy_above_hull_meV_per_atom": 24, "cohesive_energy_eV_per_atom": 2.87, "band_gap_eV": 0.0, "states_at_fermi_level_per_eV_per_atom": 0.33, "unenhanced_sommerfeld_coefficient_mJ_per_K2_per_mol_of_atoms": 0.78, "density_g_per_cm3": 9.41, "volume_Å3_per_atom": 17.22, "magnetic_order": "none", "dimensions_of_bonding": 3, "is_polar": true, "nearest_neighbours_Å": {"Ag–Al": 2.84, "Mg–Ag": 2.85, "Ag–Ag": 2.86}, "neighbours": {"Mg": "10 Ag at 2.85 to 2.94 Å and 2 Al at 2.95 Å [anticuboctahedron]", "Ag1, Ag2 and Ag6": "12 Ag at 2.86 to 2.97 Å [anticuboctahedron]", "Ag3": "11 Ag at 2.86 to 2.95 Å and 1 Al at 2.90 Å [cuboctahedron]", "Ag4": "11 Ag at 2.87 to 2.95 Å and 1 Mg at 2.94 Å [cuboctahedron]", "Ag5": "2 Al at 2.86 and 2.89 Å, 8 Ag at 2.87 to 2.97 Å and 2 Mg at 2.87 and 2.88 Å [anticuboctahedron]", "Ag7": "1 Al at 2.84 Å, 1 Mg at 2.85 Å and 10 Ag at 2.86 to 2.97 Å [cuboctahedron]", "Al": "10 Ag at 2.84 to 2.90 Å and 2 Mg at 2.95 Å [anticuboctahedron]"}, "lowest_mixture_of_other_formulas": [{"formula": "Ag", "share_of_atoms": 0.354}, {"formula": "Mg3Ag13", "space_group": "P4mm", "share_of_atoms": 0.333, "formation_energy_eV_per_atom": -0.098, "structure_is_by_analogy": true}, {"formula": "Ag4Al", "space_group": "P2_13", "share_of_atoms": 0.312, "formation_energy_eV_per_atom": -0.062, "structure_is_by_analogy": true}], "energy_above_that_mixture_meV_per_atom": 24}, "notes_on_the_results": {"notes": ["DFT reaches this structure both by itself and after a learned potential has taken the relaxation's first steps. No distortion of lower symmetry was looked for, except any that an order of spins or orbitals brings, so the crystal may be unstable against one.", "No lower state came from starting with parallel spins."]}, "run_times": {"relaxation_and_ground_state": ["The learned potential PET-MAD, first guess at the structure, which DFT may not use (16 atoms): 12 s on 4 vCPUs (AMD EPYC).", "r²SCAN single point, 3 runs (16 atoms): from 28 s (32 k-points, spin-polarised) to 30 s (120 k-points, light settings) on 4 vCPUs (Intel Xeon), summing to 87 s.", "r²SCAN single point, 3 runs (16 atoms): from 9 s (120 k-points, spin-polarised, light settings) to 23 s (864 k-points) on 16 vCPUs (AMD EPYC), summing to 42 s.", "r²SCAN relaxation, 3 runs (16 atoms, 5 steps): from 7 s (48 k-points) to 2.0 min (864 k-points) on 16 vCPUs, summing to 2.6 min.", "r²SCAN single point with band energies (16 atoms, 180 k-points, bands at 154 k-points): 28 s on 16 vCPUs (Intel Xeon).", "Together these used 67 vCPU-minutes."]}}